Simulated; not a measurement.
{"formula": "LaNiSn2", "space_group": "Cmcm", "property": "phonon spectrum", "method": {"name": "harmonic phonons by finite displacements in r²SCAN", "program": "The DFT code for the forces and phonopy 4.13 for the interpolation, with our own scripts for the force constants and sums", "known_error": "In our tests on crystals that r²SCAN makes metals without moments, the entropy at 298 K was typically 2% from the measured one and at worst 13% too low (13 crystals), the highest optical frequency at Γ, without any longitudinal shift, typically 4% and at worst 14% (14), and the zone's boundary wasn't tested."}, "notes": ["The force constants are from frozen waves at 13 distinct wavevectors, on a superlattice that is at least 12 Å across. The softest waves were calculated again with more k-points.", "The electrons are smeared by 0.15 eV, which weakens any anomaly that comes from the Fermi surface.", "The sums over the modes are given whether or not the crystal survives to each temperature, and leave out anharmonicity, thermal expansion and the electrons' part.", "The k-points can move a metal's low modes far: in our tests a denser mesh raised one by half in one metal, and made a large imaginary one real in another.", "An instability that the Fermi surface causes between the calculated wavevectors could be missed, as could a weak one to a uniform strain.", "The Debye temperature is that of a Debye spectrum with the same mean frequency, and can lie far from the usual one, which rests on the sound waves.", "The dispersion's lines are in the reciprocal axes of the conventional cell, and run from Γ up to the wave that doubles the primitive cell. A point with * is interpolated, which is least sure for the lowest branches, and can make a real mode imaginary.", "Wavevectors q are in the reciprocal axes of the conventional cell. After ≡ comes the shortest equivalent one.", "The values leave out spin–orbit coupling."], "structure": {"cell": {"a": 4.529, "b": 18.294, "c": 4.548}, "sites": [["La", "4c", 0, 0.1097, 0.25], ["Ni", "4c", 0, 0.3173, 0.25], ["Sn", "4c", 0, 0.453, 0.25], ["Sn", "4c", 0, 0.7496, 0.25]], "relaxed_in": "r²SCAN", "starting_structure": "a calculated one from the Materials Project"}, "values": {"has_imaginary_modes": false, "highest_frequency_cm-1": 237, "optical_frequencies_at_gamma_cm-1": [31, 63, 63, 77, 93, 93, 99, 99, 112, 115, 119, 123, 142, 143, 172, 186, 187, 210, 210, 231, 237], "frequencies_at_zone_boundary_cm-1": {"q = (1, 0, 0) ≡ (0, 1, 0)": [24, 41, 42, 42, 50, 64, 73, 89, 90, 92, 104, 109, 110, 118, 120, 123, 166, 171, 186, 188, 210, 210, 231, 233], "q = (1/2, 1/2, 1/2)": [59, 59, 73, 73, 78, 78, 93, 93, 108, 108, 113, 113, 120, 120, 149, 149, 175, 175, 179, 179, 186, 186, 236, 236], "q = (1, 0, 1/2) ≡ (0, 1, 1/2)": [66, 66, 68, 68, 76, 76, 78, 78, 93, 93, 104, 104, 124, 124, 146, 146, 165, 165, 186, 186, 200, 200, 233, 233], "q = (1/2, 1/2, 0)": [67, 68, 68, 70, 71, 84, 85, 93, 93, 96, 100, 101, 111, 130, 135, 154, 167, 171, 186, 186, 200, 200, 230, 236], "q = (0, 0, 1/2)": [70, 70, 72, 72, 73, 73, 79, 79, 94, 94, 104, 104, 124, 124, 144, 144, 167, 167, 187, 187, 200, 200, 233, 233]}, "dispersion_cm-1": {"(ζ, 0, 0)": {"ζ = 0": [0, 0, 0, 31, 63, 63, 77, 93, 93, 99, 99, 112, 115, 119, 123, 142, 143, 172, 186, 187, 210, 210, 231, 237], "ζ = 1/4*": [40, 42, 54, 63, 69, 76, 79, 91, 92, 99, 102, 108, 110, 122, 131, 145, 148, 171, 189, 191, 199, 208, 231, 237], "ζ = 1/2": [66, 68, 69, 70, 72, 84, 85, 91, 96, 98, 99, 100, 111, 129, 134, 155, 167, 171, 186, 186, 200, 200, 230, 236], "ζ = 3/4*": [45, 47, 53, 55, 58, 81, 89, 93, 94, 102, 104, 110, 112, 114, 124, 130, 165, 171, 188, 192, 200, 208, 230, 235], "ζ = 1": [24, 41, 42, 42, 50, 64, 73, 89, 90, 92, 104, 109, 110, 118, 120, 123, 166, 171, 186, 188, 210, 210, 231, 233]}, "(0, ζ, 0)": {"ζ = 0": [0, 0, 0, 31, 63, 63, 77, 93, 93, 99, 99, 112, 115, 119, 123, 142, 143, 172, 186, 187, 210, 210, 231, 237], "ζ = 1/4*": [10, 11, 18, 31, 61, 62, 79, 92, 93, 98, 99, 112, 116, 120, 122, 131, 152, 171, 186, 187, 210, 210, 231, 237], "ζ = 1/2": [18, 22, 33, 36, 56, 59, 82, 88, 93, 96, 100, 111, 117, 120, 120, 122, 160, 171, 186, 188, 210, 210, 231, 235], "ζ = 3/4*": [23, 33, 38, 50, 52, 54, 81, 86, 92, 93, 102, 110, 112, 118, 120, 123, 164, 171, 186, 188, 210, 210, 231, 234], "ζ = 1": [24, 41, 42, 42, 50, 64, 73, 89, 90, 92, 104, 109, 110, 118, 120, 123, 166, 171, 186, 188, 210, 210, 231, 233]}, "(0, 0, ζ)": {"ζ = 0": [0, 0, 0, 31, 63, 63, 77, 93, 93, 99, 99, 112, 115, 119, 123, 142, 143, 172, 186, 187, 210, 210, 231, 237], "ζ = 1/8*": [20, 21, 37, 40, 64, 67, 82, 92, 93, 96, 108, 110, 111, 118, 124, 142, 144, 171, 188, 188, 206, 209, 232, 237], "ζ = 1/4*": [40, 42, 50, 67, 72, 77, 80, 89, 95, 96, 104, 108, 114, 119, 129, 146, 149, 169, 190, 191, 198, 207, 233, 235], "ζ = 3/8*": [57, 62, 63, 70, 75, 75, 82, 88, 94, 97, 105, 109, 109, 126, 136, 150, 158, 167, 189, 190, 196, 204, 233, 234], "ζ = 1/2": [70, 70, 72, 72, 73, 73, 79, 79, 94, 94, 104, 104, 124, 124, 144, 144, 167, 167, 187, 187, 200, 200, 233, 233]}}, "density_of_states": {"bin_width_cm-1": 20, "percent_of_modes": [0, 1, 7, 14, 16, 15, 9, 5, 7, 13, 3, 8]}, "mean_frequency_cm-1": 127, "mean_frequency_by_element_cm-1": {"La": 96, "Ni": 170, "Sn": 122}, "debye_temperature_of_the_mean_frequency_K": 244, "widest_gap_cm-1": 20, "branch_groups": [{"branches": 22, "range_cm-1": [0, 210], "kinetic_energy_percent": {"Sn": 52, "La": 27, "Ni": 21}}, {"branches": 2, "range_cm-1": [230, 237], "kinetic_energy_percent": {"Ni": 70, "Sn": 30}}], "zero_point_energy_meV_per_atom": 23.7, "vibrational_free_energy_meV_per_atom": {"50 K": 23, "100 K": 17, "200 K": -8, "298 K": -44, "600 K": -199, "1000 K": -465}, "vibrational_entropy_J_per_K_mol_atoms": {"50 K": 5.7, "100 K": 16.0, "200 K": 30.7, "298 K": 40.1, "600 K": 57.2, "1000 K": 69.9}, "isochoric_heat_capacity_J_per_K_mol_atoms": {"50 K": 10.6, "100 K": 18.7, "200 K": 23.0, "298 K": 24.0, "600 K": 24.7, "1000 K": 24.9}, "isochoric_specific_heat_at_298_K_J_per_g_K": 0.221, "mean_on_site_force_constant_N_per_m": {"La": 80, "Ni": 111, "Sn": 124}, "rms_displacement_along_one_axis_at_298_K_Å": {"La": 0.09, "Ni": 0.094, "Sn": 0.092}, "rms_displacement_along_one_axis_at_0_K_Å": {"La": 0.037, "Ni": 0.045, "Sn": 0.038}, "rms_displacement_by_axis_at_298_K_Å": {"La": {"a": 0.087, "b": 0.093, "c": 0.089}, "Ni": {"a": 0.097, "b": 0.088, "c": 0.096}, "Sn": {"a": 0.106, "b": 0.087, "c": 0.08}}}, "measured": ["Measured: Debye temperature 258 K (calorimetric, low-temperature heat capacity)."], "ground_state": {"method": "r²SCAN", "program": "dft", "energy_above_hull_meV_per_atom": 0, "magnetic_order": "none"}, "notes_on_the_results": {"notes": ["The zone's boundary is listed only where a wave doubles the cell. The softest mode there has 70% of its kinetic energy on Sn and 24% on La, and moves the atoms mostly along a. Sn moves furthest."]}, "run_times": {"this_property": ["r²SCAN single point, 79 runs: from 19 s (8 atoms, 512 k-points) to 6.7 min (64 atoms, 64 k-points) on 16 vCPUs (AMD EPYC), summing to 3.6 h.", "phonopy, phonon spectrum and thermal properties from given force constants (8 atoms): 1 s on 4 vCPUs (AMD EPYC).", "phonopy, phonon density of states from given force constants (8 atoms): 2 s on 4 vCPUs (AMD EPYC).", "phonopy, phonon dispersion from given force constants (8 atoms): 2 s on 4 vCPUs (AMD EPYC).", "Together these used 57 vCPU-hours."]}}